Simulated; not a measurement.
{"formula": "CsTlMgBr6", "space_group": "P312", "property": "refractive index and optical absorption", "method": {"name": "r²SCAN+rVV10 by independent particles, moved to HSE06's gap, without excitons, local fields, phonons or spin–orbit coupling", "program": "dft", "known_error": "In our tests on 54 crystals with direct gaps over 1.2 eV, it missed the refractive index measured below the gap by 3% on average, while Abbe numbers were about a quarter too high, and absorption near the edge was often only half the measured."}, "notes": ["If p, d or f levels of Tl form a band edge, spin–orbit coupling mixes them, which can brighten a weak or forbidden transition, though not one that parity forbids, and can shrink the spread between polarisations.", "The onsets share the error of HSE06's gap. In our tests on 150 semiconductors to which it gave 1 to 4 eV, HSE06 missed the measured gap by 0.3 eV on average, and was up to about 1 eV too narrow in ionic ones.", "The remaining notes are on the crystal's structure and ground state.", "The gap of a halide in r²SCAN+rVV10 is typically 25 to 35% too narrow, by our tests.", "With spin–orbit coupling a gap in r²SCAN+rVV10 is usually too narrow, so it needn't be nearer the real one than the gap without."], "caution": "Some of these results are doubtful; see the notes after them.", "values": {"refractive_index_at_long_wavelengths": 1.86, "electronic_permittivity": 3.46, "refractive_index_at_589_nm": 1.96, "refractive_index_at_589_nm_by_polarisation": {"across c": 2.0, "along c": 1.9}, "birefringence_at_long_wavelengths": 0.054, "birefringence_at_589_nm": 0.098, "abbe_number": 7.9, "onset_of_direct_absorption_at_1_per_μm_eV": 2.83, "onset_above_band_gap_eV": 0.05, "onset_of_direct_absorption_at_10_per_μm_eV": 3.07, "direct_absorption_at_589_nm_per_μm": 0, "efficiency_of_an_ideal_solar_cell_0.5_μm_thick_by_direct_absorption_percent": 6.6}, "structure": {"cell": {"a": 6.959, "c": 8.138}, "sites": [["Cs", "1a", 0, 0, 0], ["Tl", "1d", "1/3", "2/3", 0.5], ["Mg", "1f", "2/3", "1/3", 0.5], ["Br", "6l", 0.3705, 0.0101, 0.307]], "relaxed_in": "r²SCAN+rVV10", "starting_structure": "a calculated one from the Alexandria database"}, "ground_state": {"method": "r²SCAN+rVV10", "program": "dft", "energy_above_hull_meV_per_atom": 47, "magnetic_order": "none"}, "notes_on_the_results": {"notes": ["Every transition is moved up by 0.65 eV, which makes the least direct gap 2.78 eV, as in HSE06. That is also its band gap.", "The transition across r²SCAN+rVV10's least direct gap, at Γ, is weak: its Kane energy 2|p|²/m is 0.36 eV, as a mean over polarisations (0.54 across c and 0.00 along c). That is summed over the 2 transitions within about 0.03 eV of the lowest. The first transition at that point whose mean Kane energy is 1 eV or more lies 0.18 eV higher.", "Some polarisation reaches 1 per μm at 2.81 eV, and at 3.03 eV all of them do, a spread of 0.22 eV. By axis, it is first reached at 2.81 eV across c and 3.03 eV along c.", "Up to 10 eV, the mean ε₂, smoothed by 0.1 eV, has peaks of 2.4 at 3.5 eV, 1.6 at 4.1 eV, 4.0 at 5.2 eV and 5.0 at 7.9 eV.", "Sunlight (AM1.5G) offers 3.3 mA/cm² above the band gap of 2.78 eV, of which a film 500 nm thick on a mirror, with no reflection at its front, absorbs 2.9. With only the radiative loss of a perfect absorber with that gap, a film's efficiency would be 6.6%.", "Spin–orbit coupling, which is left out, narrows the least direct gap by 0.14 eV, and may move the onsets by as much. The Abbe number would be lower, with the edge so near to blue light."]}, "run_times": {"this_property": ["HSE06 single point with band energies (9 atoms, 48 k-points, bands at 6 k-points): 20 s on 16 vCPUs (AMD EPYC).", "r²SCAN+rVV10 single point with independent-particle optics (9 atoms, 4×4×4 k-mesh, 95 bands, k·p interpolation between the k-points): 41 s on 4 vCPUs (Intel Xeon).", "r²SCAN+rVV10 single point with independent-particle optics (9 atoms, 4×4×4 k-mesh, 1 k-point for the optics, 20 empty bands): 29 s on 4 vCPUs (Intel Xeon).", "Together these used 10 vCPU-minutes."]}}